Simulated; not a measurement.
{"series": "added HX (2.4 per nm², or 1/3 for each (1×1) cell of the unreconstructed face), on Ge(111), with one H on each top Ge atom", "what_changes": "the halogen X", "about": "These values are gathered from the members' own records, and the series may have further members that aren't given here. A pair of members is compared in the methods that have both. The methods disagree on it if two put it in opposite orders, each by more than any stated margin, and it's otherwise too close to tell if one is within that margin. Signs are counted likewise. A percentage is null where the mean size is within the margin. Agreement between methods doesn't show that they're right.", "quantities": [{"quantity": "the mean energy of HX(g) → HX(surface, split or whole), in eV", "methods_and_checks": ["r²SCAN+rVV10, on the lowest structures that a search on learned potentials and DFT's relaxations found. A mean or a change counts from the starting surface. RPBE, rev-vdW-DF2 and HSE06 are single points on the r²SCAN+rVV10 structures and lattice, and of those only rev-vdW-DF2 has dispersion. The cell keeps the untreated lattice, so a modified layer can be strained. Energies have no zero-point, thermal or spin–orbit terms, and none is a barrier. Against measurements, r²SCAN+rVV10 overbound atoms on metals by a mean 12% of their bonds (28% for halogens), where RPBE erred by 5%, and its shifts of levels were off by 38%. Both missed our marks. No binding energy was checked on a semiconductor."], "members": [{"member": "F", "note": "Back bonds broken in the cell: 1. Added atoms that lie beneath a neighbour, other than H on N, O or a halogen: 0. Atoms other than H, N, O, S and halogens that lie over 1.2 Å from the starting places that they best match: 1 Ge (up to 1.2 Å). Still whole: 2 of the 3 HF. A whole HF that only dispersion holds didn't count, and might be lower.", "r²SCAN+rVV10": -0.25, "RPBE": -0.02, "rev-vdW-DF2": -0.22, "HSE06": -0.09}, {"member": "Cl", "note": "Back bonds broken in the cell: 3. Added atoms that lie beneath a neighbour: 0. Atoms other than H, N, O, S and halogens that lie over 1.2 Å from the starting places that they best match: 1 Ge (up to 4.2 Å; 1 lifted by over 1.5 Å, and at most 3.4). Still whole: 0 of the 3 HCl.", "r²SCAN+rVV10": -0.26, "RPBE": 0.1, "rev-vdW-DF2": -0.22, "HSE06": -0.05}], "agreement": {"margin": 0.03, "all methods": {"on_each_member's_sign": {"agree": 0, "disagree": 1, "too_close_to_tell": 1}, "on_each_pair's_order": {"agree": 0, "disagree": 0, "too_close_to_tell": 1}}, "RPBE against r²SCAN+rVV10": {"on_each_member's_sign": {"agree": 0, "disagree": 1, "too_close_to_tell": 1}, "on_each_pair's_order": {"agree": 0, "disagree": 0, "too_close_to_tell": 1}, "mean_difference": 0.295, "mean_absolute_difference_as_percent_of_the_mean_size": 115.7, "mean_absolute_difference_in_changes_between_members_as_percent_of_their_mean_size": null}, "rev-vdW-DF2 against r²SCAN+rVV10": {"on_each_member's_sign": {"agree": 2, "disagree": 0}, "on_each_pair's_order": {"agree": 0, "disagree": 0, "too_close_to_tell": 1}, "mean_difference": 0.035, "mean_absolute_difference_as_percent_of_the_mean_size": 13.7, "mean_absolute_difference_in_changes_between_members_as_percent_of_their_mean_size": null}, "HSE06 against r²SCAN+rVV10": {"on_each_member's_sign": {"agree": 2, "disagree": 0}, "on_each_pair's_order": {"agree": 0, "disagree": 0, "too_close_to_tell": 1}, "mean_difference": 0.185, "mean_absolute_difference_as_percent_of_the_mean_size": 72.5, "mean_absolute_difference_in_changes_between_members_as_percent_of_their_mean_size": null}}}, {"quantity": "the rise of the vacuum level over the slab's inside, in eV", "methods_and_checks": ["r²SCAN+rVV10, on the lowest structures that a search on learned potentials and DFT's relaxations found. A mean or a change counts from the starting surface. RPBE, rev-vdW-DF2 and HSE06 are single points on the r²SCAN+rVV10 structures and lattice, and of those only rev-vdW-DF2 has dispersion. The cell keeps the untreated lattice, so a modified layer can be strained. Energies have no zero-point, thermal or spin–orbit terms, and none is a barrier. Against measurements, r²SCAN+rVV10 overbound atoms on metals by a mean 12% of their bonds (28% for halogens), where RPBE erred by 5%, and its shifts of levels were off by 38%. Both missed our marks. No binding energy was checked on a semiconductor. A rebuilt layer's shift of levels depends on the structure that its search ended in, which all the methods share. In 76 such layers a second search moved it by a mean 22% (0.24 eV) in r²SCAN+rVV10, and by up to 2 eV, with a change of sign. It moved 78 plain overlayers' shifts by a mean 4%, and seven of those by 0.05 to 0.5 eV."], "members": [{"member": "F", "r²SCAN+rVV10": 0.74, "RPBE": 0.72, "rev-vdW-DF2": 0.72, "HSE06": 0.76}, {"member": "Cl", "r²SCAN+rVV10": 0.74, "RPBE": 0.71, "rev-vdW-DF2": 0.7, "HSE06": 0.78}], "agreement": {"margin": 0.03, "all methods": {"on_each_member's_sign": {"agree": 2, "disagree": 0}, "on_each_pair's_order": {"agree": 0, "disagree": 0, "too_close_to_tell": 1}}, "RPBE against r²SCAN+rVV10": {"on_each_member's_sign": {"agree": 2, "disagree": 0}, "on_each_pair's_order": {"agree": 0, "disagree": 0, "too_close_to_tell": 1}, "mean_difference": -0.025, "mean_absolute_difference_as_percent_of_the_mean_size": 3.4, "mean_absolute_difference_in_changes_between_members_as_percent_of_their_mean_size": null}, "rev-vdW-DF2 against r²SCAN+rVV10": {"on_each_member's_sign": {"agree": 2, "disagree": 0}, "on_each_pair's_order": {"agree": 0, "disagree": 0, "too_close_to_tell": 1}, "mean_difference": -0.03, "mean_absolute_difference_as_percent_of_the_mean_size": 4.1, "mean_absolute_difference_in_changes_between_members_as_percent_of_their_mean_size": null}, "HSE06 against r²SCAN+rVV10": {"on_each_member's_sign": {"agree": 2, "disagree": 0}, "on_each_pair's_order": {"agree": 0, "disagree": 0, "too_close_to_tell": 1}, "mean_difference": 0.03, "mean_absolute_difference_as_percent_of_the_mean_size": 4.1, "mean_absolute_difference_in_changes_between_members_as_percent_of_their_mean_size": null}}}]}